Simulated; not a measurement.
{"formula": "Ra3GaO5", "space_group": "I4/mcm", "property": "relaxed structure and formation energy", "method": {"name": "r²SCAN", "program": "dft", "known_error": "On oxides and halides in our tests, it missed measured formation enthalpies by 0.07 eV per atom and volumes by 1% on average."}, "notes": ["A learned potential took the relaxation's first steps, and DFT finished it. No distortion of lower symmetry was looked for, except any that an order of spins or orbitals brings, so the crystal may be unstable against one.", "The values with spin–orbit coupling rest on a further run, with no atom moved and the spins started along c. All the others leave it out.", "The hull is built from a list of measured and predicted phases of these elements, in the same method. Most of those were relaxed by a learned potential and then loosely by DFT, which in a few left the potential's cell as it was.", "The states at the Fermi level are averaged over about 0.1 eV.", "A label such as Ra1 counts that element's sites, in the structure's order.", "The formation energy is relative to bcc Ra, α-Ga and O₂ molecules.", "Our list of phases has no other structure of this formula, so none was compared.", "Nearly all the compounds of Ra from which the hull is built are copies of like elements' compounds, so a missing competing phase is likelier than usual.", "Radium has no stable isotope, so this crystal is radioactive.", "r²SCAN can give a metal moments that are too large, or that the real one lacks, and can choose the wrong order."], "caution": "Some of these results are doubtful; see the notes after them.", "values": {"formation_energy_eV_per_atom": -2.394, "energy_above_hull_meV_per_atom": 47, "cohesive_energy_eV_per_atom": 4.78, "band_gap_eV": 0.0, "states_at_fermi_level_per_eV_per_atom": 0.61, "unenhanced_sommerfeld_coefficient_mJ_per_K2_per_mol_of_atoms": 1.43, "density_g_per_cm3": 8.22, "volume_Å3_per_atom": 18.58, "magnetic_order": "ferromagnetic", "kind_of_order_is_decided_in_this_method": true, "net_moment_μB_per_formula_unit": 1.0, "formation_energy_with_spin_orbit_eV_per_atom": -2.401, "band_gap_with_spin_orbit_eV": 0.0, "states_at_fermi_level_with_spin_orbit_per_eV_per_atom": 0.57, "dimensions_of_bonding": 3, "is_polar": false, "nearest_neighbours_Å": {"Ga–O": 1.86, "Ra–O": 2.7}, "neighbours": {"Ra1": "10 O (2 at 3.01 and 8 at 3.12 Å)", "Ra2": "8 O (2 at 2.70, 2 at 2.75 and 4 at 2.99 Å)", "Ga": "4 O at 1.86 Å [GaO₄ tetrahedron, angles 102 to 113°]", "O1": "6 Ra (4 at 2.75 and 2 at 3.01 Å)", "O2": "1 Ga at 1.86 Å and 5 Ra (1 at 2.70, 2 at 2.99 and 2 at 3.12 Å)"}, "shortest_distances_of_other_pairs_Å": {"Ra–Ga": 3.54, "Ra–Ra": 3.7}, "lowest_mixture_of_other_formulas": [{"formula": "Ra4Ga2O7", "space_group": "P2_1/c", "share_of_atoms": 0.722, "formation_energy_eV_per_atom": -2.538, "structure_is_by_analogy": true}, {"formula": "RaO2", "space_group": "I4/mmm", "share_of_atoms": 0.167, "formation_energy_eV_per_atom": -1.966, "structure_is_by_analogy": true}, {"formula": "RaO", "space_group": "Fm-3m", "share_of_atoms": 0.111, "formation_energy_eV_per_atom": -2.527, "structure_is_by_analogy": true}], "energy_above_that_mixture_meV_per_atom": 47}, "structure": {"cell": {"a": 7.448, "c": 12.054}, "sites": [["Ra", "4a", 0, 0, 0.25], ["Ra", "8h", 0.1758, 0.6758, 0], ["Ga", "4b", 0, 0.5, 0.25], ["O", "4c", 0, 0, 0], ["O", "16l", 0.1369, 0.6369, 0.3469]], "relaxed_in": "r²SCAN", "before_relaxation": {"source": "a guess, made by putting other elements into another crystal's structure, with its cell estimated from like compounds, by learned potentials and a fit to DFT's volumes", "space_group": "I4/mcm", "cell": {"a": 7.662, "c": 11.466}, "sites": [["Ra", "4a", 0, 0, 0.25], ["Ra", "8h", 0.1818, 0.6818, 0], ["Ga", "4b", 0, 0.5, 0.25], ["O", "4c", 0, 0, 0], ["O", "16l", 0.1378, 0.6378, 0.3475]]}}, "notes_on_the_results": {"notes": ["Through its 10 O, Ra1 shares faces with 8 Ra, edges with 4 Ra and 4 Ga, and corners with 10 Ra. Through its 8 O, Ra2 shares faces with 9 Ra, edges with 2 Ga, and corners with 6 Ra and 2 Ga. Through its 4 O, Ga shares edges with 8 Ra, and corners with 4 Ra.", "The relaxed crystal is itself among the listed phases, one built by analogy with a form of Ba₃GaO₅.", "The crystal's carriers and moments are those of holes in its anions' p bands. A functional without exact exchange spreads such holes too far, and so can a hybrid on the same symmetric structure. A real crystal would probably trap them, on single anions or in bonds between two, and not be a magnetic metal."]}, "run_times": {"relaxation_and_ground_state": ["The learned potential PET-MAD, first guess at the structure, which DFT may not use (18 atoms): 9 s on 4 vCPUs (AMD EPYC).", "r²SCAN single point, 4 runs (18 atoms): from 20 s (75 k-points, light settings) to 51 s (3×3×3 k-mesh, spin-polarised) on 4 vCPUs (Intel Xeon), summing to 2.8 min.", "r²SCAN single point, 10 runs (spin-polarised): from 18 s (18 atoms, 256 k-points) to 7.0 min (72 atoms, 64 k-points) on 16 vCPUs, summing to 23 min.", "r²SCAN relaxation, 2 runs (spin-polarised): 3.2 min (18 atoms, 5×5×5 k-mesh, 8 steps) and 6.3 min (72 atoms, 32 k-points, 6 steps) on 16 vCPUs.", "r²SCAN single point with band energies, 2 runs (18 atoms, 256 k-points, spin-polarised): 54 s (bands at 3 k-points) and 92 s (bands at 94 k-points) on 16 vCPUs (Intel Xeon).", "r²SCAN single point with density of states (18 atoms, 75 k-points, 600-point k-mesh for the density of states, spin-polarised): 49 s on 16 vCPUs (Intel Xeon).", "r²SCAN+SOC single point with density of states (18 atoms, 75 k-points, 600-point k-mesh for the density of states): 5.5 min on 16 vCPUs (Intel Xeon).", "Together these used 11 vCPU-hours."]}}